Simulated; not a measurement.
{"formula": "Ca2YMoO6", "space_group": "C2/m", "property": "electric field gradients and quadrupole couplings", "method": {"name": "r²SCAN+U (U = 2.7 eV on Mo)", "program": "dft", "known_error": "In our tests on 74 crystals, none a known magnet or with a U, 83 quadrupole couplings lay typically 10% from the measured ones, but small ones can be far off, and in four salts with nearly degenerate d orbitals Fe's Mössbauer splittings were mostly 1.6 to 3 times too large."}, "notes": ["The gradients are for atoms at rest. Vzz is the tensor's principal value of largest size. A coupling is the size of eQVzz/h, for the isotope's tabulated quadrupole moment Q (Stone, IAEA, INDC(NDS)-0833, 2021). A site's number counts its element's sites in the structure's order.", "The gradients are those of the magnetic state, whose order, uneven filling of the orbitals or slight distortion can give a site a gradient or an asymmetry that the structure's symmetry forbids. Where it makes a site's atoms differ, the largest is given. An NQR line leaves out the hyperfine field of that order, which would split it.", "The remaining notes are on the crystal's structure and ground state.", "The gap in r²SCAN+U may be too narrow, but a U on Mo or W can also open a gap in a crystal that is really a metal.", "r²SCAN+U can choose the wrong magnetic order, or give one to a crystal that really has none.", "A U can give moments to a compound with one d electron that really has none, as it does the metal SrVO₃, and VO₂, whose ions really pair."], "caution": "The crystal's structure or ground state is in some doubt; see the notes after the results.", "values": {"sites": {"Ca": {"Vzz_1e21_V_per_m2": -1.78, "asymmetry": 0.58, "isotope": "43Ca", "quadrupole_coupling_size_MHz": 1.75, "highest_NQR_line_MHz": 0.363}, "Y": {"Vzz_1e21_V_per_m2": 7.18, "asymmetry": 0.69}, "Mo": {"Vzz_1e21_V_per_m2": 8.48, "asymmetry": 0.15, "isotope": "95Mo", "quadrupole_coupling_size_MHz": 4.51, "highest_NQR_line_MHz": 1.35}, "O1": {"Vzz_1e21_V_per_m2": -1.02, "asymmetry": 0.18, "Vzz_axis": "at 80° to its shortest bond (to Mo)", "isotope": "17O", "quadrupole_coupling_size_MHz": 0.631, "highest_NQR_line_MHz": 0.188}, "O2": {"Vzz_1e21_V_per_m2": 2.21, "asymmetry": 0.44, "Vzz_axis": "towards a neighbouring Mo", "isotope": "17O", "quadrupole_coupling_size_MHz": 1.37, "highest_NQR_line_MHz": 0.397}}}, "structure": {"cell": {"a": 9.727, "b": 5.789, "c": 5.696, "beta": 124.86}, "sites": [["Ca", "4i", 0.2479, 0, 0.7145], ["Y", "2a", 0, 0, 0], ["Mo", "2d", 0, 0.5, 0.5], ["O", "4i", 0.2758, 0, 0.1566], ["O", "8j", 0.0689, 0.2597, 0.3331]], "relaxed_in": "r²SCAN+U (U = 2.7 eV on Mo)", "starting_structure": "a calculated one from the Alexandria database"}, "ground_state": {"method": "r²SCAN+U", "program": "dft", "energy_above_hull_meV_per_atom": 53, "magnetic_order": "antiferromagnetic"}, "notes_on_the_results": {"notes": ["By Löwdin's projections, O1's p orbital along the axis of Vzz holds 1.67 electrons, and the two across it 1.65 each on average; O2's p orbital along the axis of Vzz holds 1.63 electrons, and the two across it 1.70 each on average. These counts move charge from anions to cations, so they compare only between sites with like neighbours, and to about 0.03 electron. In our tests an imbalance of under 0.2 electron followed the gradient poorly.", "The remaining notes are on the crystal's structure and ground state.", "The electrons with a U may settle in several states, and this is the lowest that a search found in this cell."]}, "run_times": {"this_property": ["r²SCAN+U single point with electric field gradients (20 atoms, 192 k-points, spin-polarised): 62 s on 16 vCPUs (AMD EPYC).", "r²SCAN+U single point (20 atoms, 192 k-points, spin-polarised): 2.3 min on 16 vCPUs (AMD EPYC).", "Together these used 54 vCPU-minutes."]}}